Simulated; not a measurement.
{"material": "ZrO2 with Al on 6.25% of the cation sites and compensating vacancies on 1.56% of the O sites, stress-free", "wanted": "its permittivity, stiffness and piezoelectric constants", "series": ["Fluorite oxides with 2 Al on cation sites and 1 anion vacancy, in a cell of 32 formula units, stress-free: the host changes", "ZrO2 with 2 X on cation sites and 1 anion vacancy, in a cell of 32 formula units, stress-free: the element X changes", "ZrO2 with 2n Al on cation sites and n anion vacancies, in a cell of 32 formula units, stress-free: the number n changes", "ZrO2 with 2 Al on cation sites and 1 anion vacancy, in a cell of 32 formula units, stress-free: the dopants' arrangement changes"], "method": "Plane-wave PAW DFT in our DFT code, at 0 K, in a neutral periodic cell of 32 formula units, Zr30Al2O63, with a smooth cutoff centred at 570 eV (510 in HSE06). Structures were searched with the learned potential PET-MAD, and relaxed on the forces of r²SCAN+rVV10. The cations are in one fixed quasi-random arrangement. Vacancies and guest anions are on the lowest sites that a search of each stress-free phase found. The search for the tetragonal phase leans against forms in which Hf and Zr lose their eighth bond, so such a form can lie lower. The cell's edges are relaxed and its angles held, but for the monoclinic one. Values in r²SCAN, PBEsol, LDA and HSE06 are each relaxed again in that functional, on its own lattice. Gaps are between the last filled and the first empty level on four k-points that include Γ, after a search for lower electronic states. Optical permittivities and Born charges are by perturbation theory, on k-points that our DFT code refines. The ions' harmonic response, the stiffness and the Berry phases are by finite differences on the k-point (¼, ¼, ¼), and in HSE06 on those four points.", "definitions": "Permittivities are relative and at fixed strain, stiffnesses are at fixed field, and piezoelectric constants are the proper ones. All are those of one domain, with no part from moving walls, hopping defects or a change of phase. Axes 1, 2 and 3 are x, y and z, which lie along or near each cell's a, b and c. In the polar phase a is the long axis, and c points along the polarisation as counted from the fluorite structure. The tetragonal phase has a cell like the fluorite's, and its fourfold axis is that of its largest shift, which is usually a. d33f is along c, with the plane across it clamped. A mean is a third of the trace. The effective polar frequency is that at which one vibration with all the Born charges' strength would give the ions' part of the permittivity. The shifts are means along axis 3, for a field or a strain along it, and linearity is tested only there. Coordinations are Hoppe's effective ones.", "known_errors": ["Mean errors of r²SCAN+rVV10 against measurements at room temperature, with marks that were set beforehand: monoclinic and polar fluorites' static permittivity, 17% on 4 values (mark 25%); bulk yttria-stabilised zirconia's static permittivity, 21% on 4 values (mark 20%) and 44% on 1 change with doping, which misses; doped tetragonal and cubic films' static permittivity, 41% on 6 values (mark 25%), which misses; yttria-stabilised zirconia's optical permittivity, 9% on 1 value (mark 10%).", "For HfO2 and its alloys alone, the sizes were off by these amounts: static permittivity −31 to +145% (8 values).", "For ZrO2 and its alloys alone, the sizes were off by these amounts: static permittivity −11 to +27% (6 values); optical permittivity +9% (1 value).", "Laboratories differ by up to about half on these permittivities. Stiffnesses, piezoelectric constants, strained films and uncompensated vacancies weren't checked against measurements.", "Against denser k-meshes, in one or two doped cells, the semilocal permittivities, stiffnesses and e33 moved by 0.2% at most, and the shears' e by under 2%, but the one k-point splits tetragonal HfO2's two equal principal values by up to 6%.", "In 16 polar cells VASP, along our DFT code's patterns of shifts, differed on average by 2.9% in the ions' part of ε33, 3.7% in e33 and 0.6% in C33.", "In 3 doped hafnias, the standard deviation between two or three quasi-random arrangements was 0 to 2% in the monoclinic phase's mean static permittivity, 1 to 5% in the polar one's, 18 to 39% in the tetragonal one's and 7 to 43% in e33.", "In 5 doped zirconias, the standard deviation between two or three quasi-random arrangements was 0 to 1% in the monoclinic phase's mean static permittivity, 1 to 10% in the polar one's, 2 to 7% in the tetragonal one's and 3 to 32% in e33."], "doubts": ["Some of these results are doubtful; see the notes after them."], "phases": {"polar orthorhombic (Pca2₁)": {"mean_static_permittivity": {"r²SCAN+rVV10": 29.5, "r²SCAN": 29.7, "PBEsol": 31.2, "LDA": 31.0, "HSE06": 28.1}, "static_permittivity_11_22_33": {"r²SCAN+rVV10": [20.9, 28.3, 39.3], "r²SCAN": [21.2, 29.5, 38.4], "PBEsol": [22.3, 29.8, 41.4], "LDA": [21.4, 27.8, 43.7], "HSE06": [20.6, 28.2, 35.6]}, "mean_optical_permittivity": {"r²SCAN+rVV10": 4.94, "r²SCAN": 4.91, "PBEsol": 5.39, "LDA": 5.37, "HSE06": 4.58}, "e33_C_per_m2": {"r²SCAN+rVV10": -1.41, "r²SCAN": -1.07, "PBEsol": -1.49, "LDA": -2.04, "HSE06": -0.94}, "e31_C_per_m2": {"r²SCAN+rVV10": -1.21, "r²SCAN": -1.22, "PBEsol": -1.24, "LDA": -1.23, "HSE06": -1.25}, "e32_C_per_m2": {"r²SCAN+rVV10": -2.07, "r²SCAN": -1.84, "PBEsol": -2.11, "LDA": -2.29, "HSE06": -1.64}, "e15_C_per_m2": {"r²SCAN+rVV10": -0.14, "r²SCAN": -0.16, "PBEsol": -0.23, "LDA": -0.28, "HSE06": -0.18}, "e24_C_per_m2": {"r²SCAN+rVV10": 1.05, "r²SCAN": 1.08, "PBEsol": 1.1, "LDA": 1.07, "HSE06": 0.97}, "d33_pm_per_V": {"r²SCAN+rVV10": -2.1, "r²SCAN": -1.0, "PBEsol": -2.8, "LDA": -5.6, "HSE06": -0.7}, "d31_pm_per_V": {"r²SCAN+rVV10": -2.0, "r²SCAN": -2.4, "PBEsol": -2.9, "LDA": -3.4, "HSE06": -2.8}, "d32_pm_per_V": {"r²SCAN+rVV10": -4.6, "r²SCAN": -4.1, "PBEsol": -4.8, "LDA": -5.1, "HSE06": -3.3}, "d15_pm_per_V": {"r²SCAN+rVV10": -2.7, "r²SCAN": -3.1, "PBEsol": -5.5, "LDA": -7.8, "HSE06": -3.7}, "d24_pm_per_V": {"r²SCAN+rVV10": 15.4, "r²SCAN": 15.8, "PBEsol": 18.3, "LDA": 16.9, "HSE06": 13.6}, "d33f_pm_per_V": {"r²SCAN+rVV10": -4.19, "r²SCAN": -2.97, "PBEsol": -5.15, "LDA": -8.21, "HSE06": -2.5}, "C11_C22_C33_GPa": {"r²SCAN+rVV10": [319, 381, 391], "r²SCAN": [299, 380, 391], "PBEsol": [307, 366, 374], "LDA": [342, 386, 389], "HSE06": [293, 392, 401]}, "C23_C13_C12_GPa": {"r²SCAN+rVV10": [131, 100, 127], "r²SCAN": [132, 93, 119], "PBEsol": [127, 97, 124], "LDA": [133, 112, 140], "HSE06": [134, 88, 117]}, "C44_C55_C66_GPa": {"r²SCAN+rVV10": [69, 51, 93], "r²SCAN": [68, 49, 87], "PBEsol": [61, 44, 89], "LDA": [65, 43, 99], "HSE06": [71, 48, 88]}, "Hill_bulk_and_shear_moduli_GPa": {"r²SCAN+rVV10": [198, 86], "r²SCAN": [192, 83], "PBEsol": [189, 78], "LDA": [203, 81], "HSE06": [192, 85]}, "gap_eV": {"r²SCAN+rVV10": 4.04, "r²SCAN": 4.06, "PBEsol": 3.59, "LDA": 3.6, "HSE06": 5.2}, "lattice_constants_A": {"r²SCAN+rVV10": [5.257, 5.044, 5.069], "r²SCAN": [5.276, 5.054, 5.081], "PBEsol": [5.241, 5.033, 5.058], "LDA": [5.19, 5.0, 5.02], "HSE06": [5.26, 5.038, 5.067]}, "what_explains_them_in_r²SCAN+rVV10": {"volume_per_cation_site_A3": 33.6, "density_g_per_cm3": 5.866, "by_element": {"Al": {"coordination": 4.9, "bond_A": 1.892, "bader_charge_e": 2.59, "mean_born_charge_e": 3.37, "shift_against_O_pm_per_MV_per_cm": 1.4, "shift_against_O_pm_per_percent_of_strain": -1.45}, "Zr": {"coordination": 6.5, "bond_A": 2.137, "bader_charge_e": 2.69, "mean_born_charge_e": 5.33, "shift_against_O_pm_per_MV_per_cm": 1.52, "shift_against_O_pm_per_percent_of_strain": -1.01}, "O": {"coordination": 3.2, "bond_A": 2.118, "bader_charge_e": -1.36, "mean_born_charge_e": -2.64}}, "largest_shear_stress_that_the_held_shape_leaves_GPa": 0.9, "anions'_mean_polar_shift_A": 0.223, "vacancies'_and_guest_anions'_sites": [{"what": "anion vacancy", "bonded_sites": ["Al", "Zr", "Zr"], "nearest_dopant_A": 2.1}], "effective_polar_frequency_per_cm": 273, "ions'_part_of_the_permittivity_33": {"linear": 34.4, "between fields of ±1 MV/cm": 34.7}, "with_the_ions_clamped": {"e33_C_per_m2": 0.56, "C33_GPa": 437}, "ions'_part_of_e33_C_per_m2": {"linear": -1.97, "between strains of ±0.5%": -1.98}}}, "tetragonal (P4₂/nmc)": {"mean_static_permittivity": {"r²SCAN+rVV10": 41.5, "r²SCAN": 47.1, "PBEsol": 44.3, "LDA": 36.4, "HSE06": 45.4}, "static_permittivity's_principal_values": {"r²SCAN+rVV10": [19.2, 44.3, 61.0], "r²SCAN": [19.1, 46.9, 75.4], "PBEsol": [20.7, 47.9, 64.4], "LDA": [21.6, 40.8, 46.7], "HSE06": [19.2, 43.7, 73.4]}, "mean_optical_permittivity": {"r²SCAN+rVV10": 4.97, "r²SCAN": 4.94, "PBEsol": 5.43, "LDA": 5.45, "HSE06": 4.61}, "Hill_bulk_and_shear_moduli_GPa": {"r²SCAN+rVV10": [181, 62]}, "gap_eV": {"r²SCAN+rVV10": 4.29, "r²SCAN": 4.3, "PBEsol": 3.86, "LDA": 3.92, "HSE06": 5.46}, "lattice_constants_A": {"r²SCAN+rVV10": [5.192, 5.065, 5.064], "r²SCAN": [5.219, 5.077, 5.076], "PBEsol": [5.17, 5.053, 5.053], "LDA": [5.096, 5.014, 5.018], "HSE06": [5.198, 5.06, 5.06]}, "share_of_Hf_and_Zr_with_eight_bonds_of_those_that_vacancies_allow": {"r²SCAN+rVV10": 0.95, "r²SCAN": 0.91, "PBEsol": 0.99, "LDA": 0.99, "HSE06": 0.91}, "what_explains_them_in_r²SCAN+rVV10": {"volume_per_cation_site_A3": 33.29, "density_g_per_cm3": 5.921, "by_element": {"Al": {"coordination": 4.0, "bond_A": 1.825, "bader_charge_e": 2.58, "mean_born_charge_e": 3.24, "shift_against_O_pm_per_MV_per_cm": 0.86}, "Zr": {"coordination": 6.5, "bond_A": 2.144, "bader_charge_e": 2.69, "mean_born_charge_e": 5.37, "shift_against_O_pm_per_MV_per_cm": 1.98}, "O": {"coordination": 3.1, "bond_A": 2.115, "bader_charge_e": -1.36, "mean_born_charge_e": -2.66}}, "largest_shear_stress_that_the_held_shape_leaves_GPa": 1.0, "anions'_mean_tetragonal_shift_along_a_b_c_A": [0.28, 0.0, 0.06], "vacancies'_and_guest_anions'_sites": [{"what": "anion vacancy", "bonded_sites": ["Al", "Zr", "Zr", "Zr"], "nearest_dopant_A": 2.4}], "effective_polar_frequency_per_cm": 225, "ions'_part_of_the_permittivity_33": {"linear": 47.4, "between fields of ±1 MV/cm": 47.3}}}, "monoclinic (P2₁/c)": {"mean_static_permittivity": {"r²SCAN+rVV10": 19.0, "r²SCAN": 19.3, "PBEsol": 19.9, "LDA": 18.9, "HSE06": 18.6}, "static_permittivity's_principal_values": {"r²SCAN+rVV10": [16.0, 19.5, 21.5], "r²SCAN": [16.3, 19.8, 21.8], "PBEsol": [16.7, 20.4, 22.5], "LDA": [15.9, 19.5, 21.3], "HSE06": [16.0, 19.0, 20.8]}, "mean_optical_permittivity": {"r²SCAN+rVV10": 4.75, "r²SCAN": 4.72, "PBEsol": 5.16, "LDA": 5.16, "HSE06": 4.41}, "Hill_bulk_and_shear_moduli_GPa": {"r²SCAN+rVV10": [190, 85]}, "gap_eV": {"r²SCAN+rVV10": 4.12, "r²SCAN": 4.16, "PBEsol": 3.58, "LDA": 3.56, "HSE06": 5.32}, "lattice_constants_A": {"r²SCAN+rVV10": [5.315, 5.136, 5.171], "r²SCAN": [5.337, 5.152, 5.177], "PBEsol": [5.297, 5.125, 5.17], "LDA": [5.245, 5.084, 5.136], "HSE06": [5.322, 5.144, 5.159]}, "what_explains_them_in_r²SCAN+rVV10": {"angles_deg": [90.0, 90.0, 99.3], "volume_per_cation_site_A3": 34.83, "density_g_per_cm3": 5.66, "by_element": {"Al": {"coordination": 5.2, "bond_A": 1.921, "bader_charge_e": 2.59, "mean_born_charge_e": 3.34, "shift_against_O_pm_per_MV_per_cm": 0.57}, "Zr": {"coordination": 6.5, "bond_A": 2.132, "bader_charge_e": 2.68, "mean_born_charge_e": 5.24, "shift_against_O_pm_per_MV_per_cm": 0.56}, "O": {"coordination": 3.3, "bond_A": 2.119, "bader_charge_e": -1.36, "mean_born_charge_e": -2.6}}, "largest_shear_stress_that_the_held_shape_leaves_GPa": 0.8, "vacancies'_and_guest_anions'_sites": [{"what": "anion vacancy", "bonded_sites": ["Al", "Zr", "Zr"], "nearest_dopant_A": 2.1}], "effective_polar_frequency_per_cm": 351, "ions'_part_of_the_permittivity_33": {"linear": 14.7, "between fields of ±1 MV/cm": 14.8}}}}, "changes": {"from": "ZrO2, stress-free", "the polar phase's mean static permittivity": {"r²SCAN+rVV10": 4.5, "r²SCAN": 3.9, "PBEsol": 4.8, "LDA": 6.5, "HSE06": 3.3, "methods_agree_on_the_sign": "yes"}, "the polar phase's e33, in C/m²": {"r²SCAN+rVV10": 0.25, "r²SCAN": 0.41, "PBEsol": 0.07, "LDA": -0.26, "HSE06": 0.47, "methods_agree_on_the_sign": "no"}, "the polar phase's d33 with its plane clamped, in pm/V": {"r²SCAN+rVV10": 0.24, "r²SCAN": 0.93, "PBEsol": -0.86, "LDA": -3.45, "HSE06": 1.06, "methods_agree_on_the_sign": "no"}, "the tetragonal phase's mean static permittivity": {"r²SCAN+rVV10": -7.2, "r²SCAN": -9.7, "PBEsol": -7.2, "LDA": -3.8, "HSE06": -6.9, "methods_agree_on_the_sign": "yes"}, "the monoclinic phase's mean static permittivity": {"r²SCAN+rVV10": -0.8, "r²SCAN": -0.8, "PBEsol": -0.7, "LDA": -0.6, "HSE06": -0.6, "methods_agree_on_the_sign": "yes"}}, "r²SCAN+rVV10_structure_of_the_polar_phase": {"cell_A": [[10.513, 0.0, 0.0], [0.0, 10.088, 0.0], [0.0, 0.0, 10.139]], "fractional_positions": {"Al": "0.0007 0.0003 0.9942; 0.7821 0.5045 0.7308", "Zr": "0.9861 0.9946 0.4988; 0.0117 0.7628 0.7559; 0.0137 0.7681 0.2406; 0.9780 0.4919 0.9943; 0.9894 0.4983 0.4972; 0.0002 0.2510 0.7503; 0.0173 0.2545 0.2508; 0.7641 0.9895 0.7575; 0.7567 0.9905 0.2525; 0.7333 0.7391 0.9803; 0.7364 0.7583 0.5007; 0.7671 0.4907 0.2546; 0.7299 0.2695 0.9858; 0.7396 0.2674 0.5143; 0.4945 0.9900 0.0015; 0.4869 0.9927 0.5037; 0.5113 0.7485 0.7472; 0.5185 0.7529 0.2486; 0.4763 0.4871 0.0049; 0.4867 0.4926 0.5053; 0.5079 0.2561 0.7507; 0.5234 0.2575 0.2586; 0.2632 0.9912 0.7559; 0.2698 0.9928 0.2506; 0.2367 0.7562 0.0013; 0.2333 0.7596 0.5008; 0.2564 0.4923 0.7508; 0.2639 0.4893 0.2549; 0.2286 0.2513 0.0018; 0.2364 0.2586 0.5044", "O": "0.8608 0.8530 0.8707; 0.8856 0.8636 0.6215; 0.8615 0.8565 0.3680; 0.9044 0.9157 0.1188; 0.9240 0.5966 0.8206; 0.8178 0.5958 0.5740; 0.9335 0.5958 0.3199; 0.8184 0.5925 0.0807; 0.8408 0.3770 0.8611; 0.8899 0.3710 0.6251; 0.8677 0.3582 0.3750; 0.8824 0.3410 0.1156; 0.9119 0.1078 0.8776; 0.8337 0.1121 0.6076; 0.9241 0.0972 0.3299; 0.6105 0.8800 0.8712; 0.6378 0.8974 0.6233; 0.6148 0.8939 0.3710; 0.6516 0.8756 0.1200; 0.6793 0.6360 0.8124; 0.5643 0.6653 0.5655; 0.6822 0.6545 0.3253; 0.5653 0.6513 0.0695; 0.5906 0.3701 0.8916; 0.6446 0.4023 0.6429; 0.6184 0.3930 0.3841; 0.6346 0.3904 0.1305; 0.6681 0.1446 0.8349; 0.5729 0.1618 0.5782; 0.6854 0.1559 0.3421; 0.6125 0.1305 0.0990; 0.3625 0.8558 0.8760; 0.3849 0.8581 0.6262; 0.3658 0.8566 0.3754; 0.3988 0.8592 0.1239; 0.4251 0.5893 0.8258; 0.3175 0.5935 0.5746; 0.4325 0.5883 0.3228; 0.3118 0.5891 0.0781; 0.3474 0.3580 0.8762; 0.3849 0.3604 0.6278; 0.3686 0.3553 0.3795; 0.3859 0.3490 0.1290; 0.4266 0.0935 0.8333; 0.3238 0.0959 0.5816; 0.4352 0.0931 0.3282; 0.3313 0.0946 0.0766; 0.1063 0.9024 0.8870; 0.1352 0.8954 0.6291; 0.1126 0.8948 0.3768; 0.1541 0.8795 0.1337; 0.1765 0.6607 0.8247; 0.0679 0.6614 0.5773; 0.1784 0.6572 0.3247; 0.0591 0.6614 0.0666; 0.0982 0.3863 0.8723; 0.1346 0.3920 0.6242; 0.1174 0.3915 0.3747; 0.1326 0.3894 0.1234; 0.1710 0.1550 0.8243; 0.0703 0.1564 0.5781; 0.1821 0.1556 0.3293; 0.0714 0.1384 0.0827"}}, "notes_on_the_results": {"doubts": ["The methods disagree widely on the polar phase's e33, in C/m²: from -2.04 to -0.94."]}, "run_times": ["one phase's search with PET-MAD, and its r²SCAN+rVV10 relaxations in our DFT code, 6 runs (95 atoms): 612 to 2,609 s each on 4 vCPUs (AMD EPYC).", "r²SCAN+rVV10 relaxations and responses to fields and strains, for 3 phases, in our DFT code (95 atoms): 3,750 s on 8 vCPUs (AMD EPYC).", "the phases relaxed again in r²SCAN, in our DFT code, with steps from PET-MAD (95 atoms): 154 s on 4 vCPUs (AMD EPYC).", "r²SCAN relaxations and responses to fields and strains, for 3 phases, in our DFT code (95 atoms): 1,787 s on 8 vCPUs (AMD EPYC).", "the phases relaxed again in PBEsol, in our DFT code, with steps from PET-MAD (95 atoms): 117 s on 4 vCPUs (AMD EPYC).", "PBEsol relaxations and responses to fields and strains, for 3 phases, in our DFT code (95 atoms): 1,190 s on 8 vCPUs (AMD EPYC).", "the phases relaxed again in LDA, in our DFT code, with steps from PET-MAD (95 atoms): 155 s on 4 vCPUs (AMD EPYC).", "LDA relaxations and responses to fields and strains, for 3 phases, in our DFT code (95 atoms): 1,514 s on 8 vCPUs (AMD EPYC).", "HSE06 relaxations and responses to fields and strains, for 3 phases, in our DFT code (95 atoms): 381 s on one H200."]}